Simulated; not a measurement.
{"formula": "CaScNi10", "space_group": "Pmmm", "property": "Bader charges", "method": {"name": "r²SCAN, with Bader's analysis of the density", "program": "our DFT code", "known_error": "In our tests on over 100 crystals, our DFT code's and VASP's mean charges of an element differed by 0.01 e in the median, and by about 0.3 e at most, in perchlorates, where our DFT code's match a calculation with all the electrons."}, "notes": ["A Bader charge is not an oxidation state: in a salt it's usually smaller, and in an alloy it also counts how the atoms share the space.", "Our own script averages the atoms' charges, and gives any maximum of the density on a bond between two like atoms of a non-metal or metalloid to those atoms.", "Electrons between the atoms, as in an electride, count as an atom's unless the density has a maximum there.", "The remaining notes are on the crystal's structure and ground state.", "r²SCAN can give a metal moments that are too large, or that the real one lacks, and can choose the wrong order."], "values": {"mean_charges_e": {"Ca": 1.35, "Sc": 1.68, "Ni": -0.3}, "mean_basin_volumes_Å3": {"Ca": 12.1, "Sc": 10.7, "Ni": 13.2}}, "structure": {"cell": {"a": 3.907, "b": 4.788, "c": 8.299}, "sites": [["Ca", "1a", 0, 0, 0], ["Sc", "1g", 0, 0.5, 0.5], ["Ni", "1d", 0.5, 0, 0.5], ["Ni", "1f", 0.5, 0.5, 0], ["Ni", "2q", 0, 0, 0.3408], ["Ni", "2r", 0, 0.5, 0.1768], ["Ni", "4v", 0.5, 0.2538, 0.2567]], "relaxed_in": "r²SCAN", "starting_structure": "a calculated one, made by putting other elements into a structure from the Materials Project or the Crystallography Open Database and relaxing it with the learned potential PET-OMat"}, "ground_state": {"method": "r²SCAN", "program": "our DFT code", "energy_above_hull_meV_per_atom": 8, "magnetic_order": "ferromagnetic"}, "run_times": {"this_property": ["Our DFT code, r²SCAN single point with Bader charges (12 atoms, 576 k-points, spin-polarised): 64 s on 16 vCPUs (AMD EPYC)."]}}